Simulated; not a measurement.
{"formula": "La4Ni3C5", "space_group": "C2/m", "property": "orbital make-up of the electronic states", "method": {"name": "r²SCAN, with Löwdin's projections of the states", "program": "our DFT code", "known_error": "In our tests on 61 crystals, our DFT code and VASP agreed within 0.05 eV on a centre and 1 point on a share nine times in ten, but another choice of orbitals often changes a share by 10 to 60% of itself, and typically moves a centre by 0.1 eV, or by 0.3 for an early metal's d and 0.7 for a metal's p."}, "notes": ["Our DFT code projects the states on free atoms' orbitals, made orthogonal by Löwdin's method, and our own script averages over energy, so counts and shares are approximate.", "A shell's centre is the mean energy of the middle 80% of its filled states, over all its element's atoms, and its marks are the means around their 10% and 90% points. Its count includes its share of the bonds, so a formally empty shell has one too.", "Energies are from the Fermi level, and states are counted down to −12 eV, or −17 for La 5d and C 2p. A shell may have gaps between its marks, so its centre is a mean and needn't be a level. Weight in a distant band can pull a mark far out, and the centre too.", "Densities of states are of both spins, and are converged to about 5%, except beside narrow peaks and in dips. Those at the Fermi level are averaged over about 0.1 eV, so beside a steep edge they take in its tail.", "The rest of the states lies in shells that aren't named, such as most elements' outer s, or in no orbital, as between the atoms. Most metals' empty p shells aren't projected on, so their neighbours' counts and shares take in part of that weight.", "The d shell of La is wide enough to take in part of the neighbours' states, so its weight in the filled states and at the Fermi level can be too high.", "The f shell of La is empty in the free atom, so its count is mixed in from other states, and its weight in the filled states and at the Fermi level depends much on the projection."], "values": {"filled_shells": {"La 5d": {"electrons_per_atom": 2.0, "centre_eV": -2.53, "lower_mark_eV": -7.5, "upper_mark_eV": -0.2}, "La 4f": {"electrons_per_atom": 0.2, "centre_eV": -2.16, "lower_mark_eV": -5.6, "upper_mark_eV": -0.2}, "Ni 3d": {"electrons_per_atom": 8.7, "centre_eV": -2.18, "lower_mark_eV": -4.1, "upper_mark_eV": -1.1}, "C 2p": {"electrons_per_atom": 3.1, "centre_eV": -4.52, "lower_mark_eV": -8.7, "upper_mark_eV": -1.5}}, "states_at_the_fermi_level_per_eV_per_atom": 0.48, "mean_states_per_eV_per_atom_in_ranges_from_the_fermi_level": {"−1.5 to 0 eV": 0.64, "−0.3 to 0 eV": 0.61, "0 to 0.3 eV": 0.43, "0 to 1.5 eV": 0.6}, "shares_at_the_fermi_level_percent": {"La 5d": 44, "Ni 3d": 21, "C 2p": 19, "La 4f": 5, "the rest": 10}, "states_at_the_fermi_level_per_eV_per_atom_of_its_element": {"La 5d": 0.64, "La 4f": 0.076, "Ni 3d": 0.41, "C 2p": 0.21}}, "structure": {"cell": {"a": 11.852, "b": 3.84, "c": 9.492, "beta": 110.73}, "sites": [["La", "4i", 0.1032, 0, 0.4059], ["La", "4i", 0.2588, 0, 0.8368], ["Ni", "2a", 0, 0, 0], ["Ni", "4i", 0.4532, 0, 0.1631], ["C", "2b", 0, 0.5, 0], ["C", "4i", 0.3069, 0, 0.3779], ["C", "4i", 0.3951, 0, 0.3201]], "relaxed_in": "r²SCAN", "starting_structure": "a calculated one from the Alexandria database"}, "ground_state": {"method": "r²SCAN", "program": "our DFT code", "energy_above_hull_meV_per_atom": 0, "magnetic_order": "none"}, "notes_on_the_results": {"notes": ["Within 1.5 eV of the Fermi level the density of states, per eV and atom and averaged over about 0.1 eV, is highest (0.96) at −1.30 eV. It stays above half of that from −2.93 to −0.83 eV, which reaches beyond those 1.5 eV. Within 1.5 eV of the Fermi level it is lowest (0.28) at −0.65 eV."]}, "run_times": {"this_property": ["Our DFT code, r²SCAN single point with density of states (12 atoms, 10×10×10 k-mesh, 19×19×19 k-mesh for the density of states): 6.4 min on 16 vCPUs (AMD EPYC)."]}}